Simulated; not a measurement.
{"formula": "Ag5NiBr8", "space_group": "Immm", "property": "relaxed structure and formation energy", "method": {"name": "r²SCAN+U+rVV10 (U = 2.4 eV on Ni)", "program": "dft", "known_error": "On oxides and halides with a U in our tests, it missed measured formation enthalpies by 0.03 eV per atom and volumes by 2% on average. Its competing phases and elements may have used any of our builds. Put on one zero, their energies agreed within 0.13 meV per atom in nine of ten, but about one magnetic run in fifty ended in another state."}, "notes": ["A learned potential took the relaxation's first steps, and DFT finished it. No distortion of lower symmetry was looked for, except any that an order of spins or orbitals brings, so the crystal may be unstable against one.", "The hull is built from a list of measured and predicted phases of these elements, in the same method. Most of those were relaxed by a learned potential and then loosely by DFT, which in a few left the potential's cell as it was.", "The energies of the metals with a U, and of O₂, F₂ and Cl₂, each have a shift that is fitted to measured formation enthalpies.", "The states at the Fermi level are averaged over about 0.1 eV.", "A label such as Ag1 counts that element's sites, in the structure's order.", "The formation energy is relative to fcc Ag, Ni's fitted energy and solid Br₂.", "Our list of phases has no other structure of this formula, so none was compared.", "r²SCAN+U+rVV10 can choose the wrong magnetic order, or give one to a crystal that really has none.", "With a U, an order of the d orbitals can distort a crystal far more than it really does."], "caution": "Some of these results are doubtful; see the notes after them.", "values": {"formation_energy_eV_per_atom": -0.455, "energy_above_hull_meV_per_atom": 16, "band_gap_eV": 0.0, "states_at_fermi_level_per_eV_per_atom": 0.39, "unenhanced_sommerfeld_coefficient_mJ_per_K2_per_mol_of_atoms": 0.92, "density_g_per_cm3": 5.87, "volume_Å3_per_atom": 25.0, "magnetic_order": "antiferromagnetic", "kind_of_order_is_decided_in_this_method": false, "net_moment_μB_per_formula_unit": 0.0, "dimensions_of_bonding": 3, "is_polar": false, "nearest_neighbours_Å": {"Ni–Br": 2.59, "Ag–Br": 2.72}, "neighbours": {"Ag1": "6 Br (2 at 2.78 and 4 at 2.89 Å) [AgBr₆ octahedron, angles 80 to 100°]", "Ag2": "6 Br (2 at 2.72 and 4 at 2.84 Å) [AgBr₆ octahedron, angles 82 to 98°]", "Ni": "6 Br (4 at 2.59 and 2 at 2.60 Å) [NiBr₆ octahedron]", "Br1": "5 Ag (1 at 2.78 and 4 at 2.84 Å)", "Br2": "1 Ni at 2.60 Å and 4 Ag at 2.84 Å", "Br3": "1 Ni at 2.59 Å and 3 Ag (2 at 2.72 and 1 at 2.89 Å)"}, "shortest_distances_of_other_pairs_Å": {"Ag–Ag": 3.93, "Ag–Ni": 3.93}, "lowest_mixture_of_other_formulas": [{"formula": "Ag5Br6", "space_group": "C2/m", "share_of_atoms": 0.786, "formation_energy_eV_per_atom": -0.418, "structure_is_from": "Alexandria"}, {"formula": "NiBr2", "space_group": "R-3m", "share_of_atoms": 0.214, "formation_energy_eV_per_atom": -0.666, "structure_is_from": "the Materials Project"}], "energy_above_that_mixture_meV_per_atom": 16}, "structure": {"cell": {"a": 8.011, "b": 8.058, "c": 10.845}, "sites": [["Ag", "2a", 0, 0, 0], ["Ag", "8k", 0.25, 0.25, 0.25], ["Ni", "2d", 0.5, 0, 0.5], ["Br", "4i", 0, 0, 0.2561], ["Br", "4j", 0.5, 0, 0.2601], ["Br", "8n", 0.2307, 0.275, 0]], "relaxed_in": "r²SCAN+U+rVV10 (U = 2.4 eV on Ni)", "before_relaxation": {"source": "a calculated one from the Alexandria database", "space_group": "I-4m2", "cell": {"a": 8.893, "c": 12.435}, "sites": [["Ag", "2a", 0, 0, 0], ["Ag", "8h", 0.2755, 0.7755, 0.25], ["Ni", "2c", 0, 0.5, 0.25], ["Br", "8i", 0.2616, 0, 0.1112], ["Br", "8i", 0.2764, 0, 0.6466]]}}, "notes_on_the_results": {"notes": ["The crystal's relaxation began in space group I-4m2 with 14 atoms in the primitive cell, and didn't keep that symmetry.", "Through its 6 Br, Ag1 shares edges with 8 Ag and 2 Ni. Through its 6 Br, Ag2 shares edges with 6 Ag and 2 Ni, and corners with 6 Ag (Ag–Br–Ag 169 to 177°). Through its 6 Br, Ni shares edges with 10 Ag.", "The magnetic order is undecided, since the lowest states are too close to rank with confidence.", "Occupations of the d shells' natural orbitals, out of 1 for each spin, with U = 2.4 eV on Ni: Ni, majority 1.00 × 5 and minority 1.00 × 3, 0.20, 0.18.", "The electrons with a U may settle in several states, and this is the lowest that a search found in this cell. The orbitals with a U have less symmetry than the starting structure, and the atoms were free to follow.", "Its Fermi level lies about 0.4 eV below a gap of about 1.3 eV, with 2 holes between them for every 28 atoms.", "The crystal comes out as a metal with its U, which suits insulators: a U favours moments, and an order of charges or orbitals that would open a gap can be missed."]}, "run_times": {"relaxation_and_ground_state": ["The learned potential PET-OMat, first guess at the structure, which DFT may not use (14 atoms): 13 s on 4 vCPUs (Intel Xeon).", "r²SCAN+U+rVV10 single point (14 atoms, 3×3×3 k-mesh, spin-polarised): 1.7 min on 4 vCPUs (Intel Xeon).", "r²SCAN+U+rVV10 search for the lowest filling of the orbitals, 3 runs (spin-polarised, light settings): from 61 s (28 atoms, 4 k-points) to 8.2 min (14 atoms, 2×2×2 k-mesh) on 4 vCPUs (Intel Xeon), summing to 11 min.", "r²SCAN+U+rVV10 single point, 8 runs: from 31 s (14 atoms, 4×4×4 k-mesh, light settings) to 65 s (14 atoms, 3×3×3 k-mesh, spin-polarised) on 4 vCPUs (Intel Xeon), summing to 6.1 min.", "r²SCAN+U+rVV10 single point, 16 runs (spin-polarised, light settings): from 7 s (14 atoms, 4×4×4 k-mesh) to 48 s (28 atoms, 32 k-points) on 16 vCPUs, summing to 5.0 min.", "r²SCAN+U+rVV10 relaxation, 5 runs (spin-polarised): from 45 s (14 atoms, 5×5×5 k-mesh, 4 steps) to 4.5 min (14 atoms, 5×5×5 k-mesh, 17 steps) on 16 vCPUs (Intel Xeon), summing to 9.4 min.", "r²SCAN+U+rVV10 single point with band energies (28 atoms, 144 k-points, bands at 94 k-points, spin-polarised): 3.7 min on 16 vCPUs (Intel Xeon).", "Together these used 6.1 vCPU-hours."]}}